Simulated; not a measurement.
{"formula": "Sr3AuAl3Ge2", "space_group": "P-62m", "property": "optical response and colour of a metal", "method": {"name": "r²SCAN", "program": "dft", "known_error": "In our tests on 21 metals, its reflectance near 633 nm missed the measured one by 4 percentage points in the median, but by 19 to 28 in copper, TiN and AuAl₂, and in an earlier test by 38 in VN."}, "notes": ["The spectrum is that of independent particles, without local fields or spin–orbit coupling. The free electrons' damping isn't calculated, but taken as 0.1 eV. The transitions between bands are smeared by 0.1 eV, and their lifetimes, which would smooth peaks and dips, are left out.", "A reflectance is a flat surface's at normal incidence, and the colour is that of its mirror reflection in daylight. They and ε are means over polarisations. The film is free-standing and has that mean ε, and the sunlight is AM1.5G. The sphere is far smaller than the wavelength, and a value for a range is a mean over photon energy. The dip is the lowest clear local minimum from 390 to 750 nm, and its place is only rough.", "The lowest plasmon is taken as the first energy at which ε₁ rises through zero with an ε₂ under 2, or under 5 if that zero is sharp. The strongest peak of energy loss can lie far higher. Over 8 eV ε₁ often grazes zero, so the plasmon can be many eV wide, and another zero could have counted. Its energy hasn't been tested against measurement."], "structure": {"cell": {"a": 7.295, "c": 4.565}, "sites": [["Sr", "3f", 0.4264, 0, 0], ["Au", "1a", 0, 0, 0], ["Al", "3g", 0.7698, 0, 0.5], ["Ge", "2d", "1/3", "2/3", 0.5]], "relaxed_in": "r²SCAN", "starting_structure": "a calculated one from the Alexandria database"}, "values": {"unscreened_plasma_energy_of_free_electrons_eV": 2.31, "least_unscreened_plasma_energy_over_polarisations_eV": 2.22, "polarisation_of_plasmon_and_onset": "along c", "lowest_plasmon_eV": 12.73, "interband_onset_eV": null, "reflectance_percent": {"450 nm": 53, "550 nm": 61, "633 nm": 56, "650 nm": 55}, "permittivity_at_633_nm": {"ε1": 6.1, "ε2": 27}, "dip_in_reflectance": {"wavelength_nm": 460, "reflectance_percent": 52}, "interband_ε2": {"0.5 eV": 6.5, "0.75 eV": 12, "1 eV": 19, "1.25 eV": 34, "1.5 eV": 36, "2 eV": 28, "3 eV": 16, "5 eV": 4.4}, "colour_CIELAB": {"L*": 81, "a*": -2, "b*": 5, "C*": 6}, "sunlight_absorbed_by_an_opaque_piece_percent": 45, "daylight_through_a_10_nm_film_percent": 18, "width_of_hyperbolic_range_eV": 0.0, "absorption_of_a_small_sphere_in_water_um2_per_um3": {"400 to 700 nm": 14, "700 to 1350 nm": 3.3}, "mean_interband_ε2_from_800_to_2500_nm": 22}, "ground_state": {"method": "r²SCAN", "program": "dft", "energy_above_hull_meV_per_atom": 62, "magnetic_order": "none"}, "notes_on_the_results": {"notes": ["The free electrons' plasma energy is 2.31 eV (2.2 across c and 2.5 along c). The plasmon is given for light polarised along c, where the crystal conducts best. That polarisation's ε₁ first rises through zero at 0.46 eV, but with an ε₂ of 9.3 that is too damped to count as a plasmon. The lowest zero that is sharp, or has little loss, is the plasmon at 12.73 eV.", "Up to 8 eV, the mean ε₂ of the transitions between bands has a local peak of 35 at 1.4 eV. For light polarised along c, the ε₂ of the transitions between bands is already over 1 at 0.3 eV, the lowest energy that is looked at, so no onset is given. A clear window, in which it stays under 1 just above the plasmon, is looked for only where the plasmon lies under 5 eV.", "At 633 nm, depending on the polarisation, it reflects 54% across c and 58% along c, a contrast of 4 points.", "The absorption of a small sphere of it in water has no strong, clear peak between 0.5 and 5 eV, but rises to 124 μm² per μm³ by 5 eV. The sphere's plasmon needs ε₁ near −3.5 and a small ε₂.", "From 3.17 eV to 3.56 eV, ε₁ is negative for one polarisation and positive for another, and that is the widest of several such stretches. But to count as hyperbolic it has to be larger in size than ε₂ in both, and no such range is 0.05 eV wide. Within that stretch it comes nearest at 3.36 eV, where ε is −10 + 14i across c and 3.5 + 8.7i along c."]}, "run_times": {"this_property": ["r²SCAN single point with independent-particle optics (9 atoms, 360 k-points, 119 bands, k·p interpolation between the k-points): 84 s on 4 vCPUs (AMD EPYC)."]}}